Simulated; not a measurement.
{"formula": "PtGaO2", "space_group": "R-3m", "property": "surface energy and work function", "of": {"face": "(1 0 -1 1)", "termination": "half a plane of Ga, with O at 0.97 Å beneath it as cut"}, "method": {"name": "r²SCAN on a slab", "program": "dft", "known_error": "In our r²SCAN tests, work functions were 0.2 eV too low on average and up to 0.7 (37 faces of 16 crystals), and five elements' mean surface energies within 21% of measurement; compounds' are untested."}, "notes": ["The surface stress is rough: in our test on one face of a metal, it went from 0.8 to 1.9 N/m with the mesh and the thickness.", "The cut leaves half of one plane on each side, and a face that ends in a whole plane can have very different values.", "The cut breaks 16.7 Ga–O (1.96 Å) and 11.2 Pt–Pt (2.91 Å) bonds per nm², for the two new faces together.", "The slab is bare and stoichiometric. A learned potential (PET-OMat) chose its cut and starting positions, from which r²SCAN relaxed it. A reconstruction may have been missed, and no other thickness was tried.", "The values leave out spin–orbit coupling."], "values": {"surface_energy_J_per_m2": 2.05, "work_function_eV": 4.99, "tensile_surface_stress_averaged_over_directions_N_per_m": 0.2, "outer_atoms_move_out_from_slab_middle_A": {"Ga": -0.08}}, "structure": {"cell": {"a": 2.912, "c": 18.305}, "sites": [["Pt", "3a", 0, 0, 0], ["Ga", "3b", 0, 0, 0.5], ["O", "6c", 0, 0, 0.1111]], "relaxed_in": "r²SCAN", "starting_structure": "a calculated one from the Alexandria database", "slab": {"atoms": 48, "thickness_A": 15.0, "surface_cell": {"a": 5.82, "b": 6.33, "gamma": 103.3}}}, "ground_state": {"method": "r²SCAN", "program": "dft", "energy_above_hull_meV_per_atom": 32, "magnetic_order": "none"}, "notes_on_the_results": {"notes": ["Another cut of this face gives 2.08 J/m², as the mean of its two sides.", "Another cut of this face gives 2.03 J/m²."]}, "run_times": {"this_property": ["The learned potential PET-OMat, first guess at the structure, which DFT may not use (4 atoms): 8 s on 4 vCPUs (AMD EPYC).", "The learned potential PET-OMat, screening and relaxations of candidate slabs, 3 runs (at most 112 atoms): from 36 s (1 face) to 4.6 min (12 faces) on 16 vCPUs (AMD EPYC), summing to 6.2 min.", "r²SCAN relaxation in a fixed cell, 5 runs (cell with vacuum): from 13 s (12 atoms, 169 k-points, 4 steps) to 1.8 min (48 atoms, 42 k-points, 6 steps) on 16 vCPUs (Intel Xeon), summing to 4.9 min.", "r²SCAN single point, 5 runs: from 28 s (24 atoms, 171 k-points, cell with vacuum) to 2.2 min (48 atoms, 90 k-points, cell with vacuum) on 16 vCPUs, summing to 6.2 min.", "r²SCAN single point, 4 runs: from 35 s (12 atoms, 361 k-points, cell with vacuum) to 65 s (4 atoms, 4,617 k-points) on 4 vCPUs (Intel Xeon), summing to 3.3 min.", "Together these used 4.8 vCPU-hours.", "These runs were for 5 cuts of its faces together."]}}